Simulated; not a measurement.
{"formula": "HgVS2", "space_group": "Pmc2_1", "property": "band gap", "method": {"name": "HSE06, without phonons or spin–orbit coupling", "program": "dft", "known_error": "In our tests HSE06 left no gap in two magnets that are measured to have one of about 1 eV or more."}, "notes": ["The calculation keeps the crystal's symmetry, so it could miss a gap that needs orbitals or charges to order, or atoms to pair.", "The remaining notes are on the crystal's structure and ground state.", "Without a U, r²SCAN can turn an insulating sulfide or selenide with moments into a metal, as r²SCAN did GaV₄S₈ in our tests, though most such metals had no gap in HSE06 either.", "r²SCAN can give a metal moments that are too large, or that the real one lacks, and can choose the wrong order."], "caution": "The crystal's structure or ground state is in some doubt; see the notes after the results.", "structure": {"cell": {"a": 9.173, "b": 3.2, "c": 5.57}, "sites": [["Hg", "2a", 0, 0.0135, 0], ["V", "2b", 0.5, 0.2484, 0.3128], ["S", "4c", 0.3408, 0.2523, 0.9784]], "relaxed_in": "r²SCAN", "starting_structure": "a calculated one from the Alexandria database"}, "values": {"band_gap_eV": 0.0}, "ground_state": {"method": "r²SCAN", "program": "dft", "energy_above_hull_meV_per_atom": 36, "band_gap_eV": 0.0, "band_gap_with_spin_orbit_eV": 0.0, "magnetic_order": "antiferromagnetic"}, "notes_on_the_results": {"notes": ["The remaining notes are on the crystal's structure and ground state.", "In its magnetic order, a distortion shifts atoms by up to 0.01 Å, which is averaged out in the structure that is given."]}, "run_times": {"this_property": ["HSE06 single point with band energies, 2 runs (16 atoms, 81 k-points, bands at 10 k-points, spin-polarised): 2.5 to 2.7 min each on 32 vCPUs (Intel Xeon).", "PBEsol+U single point, 6 runs (16 atoms, 12 k-points, spin-polarised): 11 to 38 s each on 4 vCPUs (Intel Xeon), summing to 2.4 min.", "PBEsol+U search for the lowest filling of the orbitals (16 atoms, 12 k-points, spin-polarised, light settings): 4.7 min on 4 vCPUs (Intel Xeon).", "Together these used 3.2 vCPU-hours."]}}